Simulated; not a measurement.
{"formula": "CsGdTe4", "space_group": "P4/nbm", "property": "a calculation that gave no result", "of": {"calculation": "the electrons' response", "settings": {"functional": "hse06"}}, "method": {"name": "the electrons' response in HSE06, for the crystal as relaxed in r²SCAN+rVV10", "program": "dft"}, "notes": ["The remaining notes are on the crystal's structure and ground state.", "r²SCAN+rVV10 can choose the wrong magnetic order, or give one to a crystal that really has none."], "caution": "The crystal's structure or ground state is in some doubt; see the notes after the results.", "structure": {"origin_choice": 2, "cell": {"a": 6.879, "c": 9.424}, "sites": [["Cs", "2a", 0.25, 0.25, 0], ["Gd", "2b", 0.25, 0.25, 0.5], ["Te", "8m", 0.1061, 0.8939, 0.3048]], "relaxed_in": "r²SCAN+rVV10", "starting_structure": "a measured one from the Crystallography Open Database"}, "ground_state": {"method": "r²SCAN+rVV10", "program": "dft", "energy_above_hull_meV_per_atom": 0, "magnetic_order": "antiferromagnetic"}, "notes_on_the_results": {"notes": ["It was stopped before it finished.", "The remaining notes are on the crystal's structure and ground state.", "In r²SCAN+rVV10, a gap as narrow as this crystal's is often half the real one, or less."]}, "run_times": {"this_calculation": ["HSE06 single point (24 atoms, 3×3×3 k-mesh, spin-polarised): 3.1 min on 16 vCPUs (AMD EPYC).", "HSE06 DFPT permittivity and Born charges with their ground state, unfinished (24 atoms, 3×3×3 k-mesh, spin-polarised): 10 h on 32 vCPUs (AMD EPYC).", "Together these used 321 vCPU-hours."]}}